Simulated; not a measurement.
{"material": "amorphous SiO₂/largely crystalline HfO₂ with an oxide layer of 50% Al and 50% Ge", "family": "dipole layers between amorphous silica and largely crystalline hafnia", "design": {"dopant": "Ge", "codopant": "Al", "share": 50}, "added_cations_1e14_per_cm2": {"Al": 3.63, "Ge": 3.63}, "method": "Learned potentials made this structure. NEP89 quenched the two films, and PET-MAD relaxed them, and then, with every mass set to 25 u, melted the middle of the stack at 5000 K, held it at 3200 K for 4.5 ps, cooled it to 1400 K in 9 ps and then to 100 K, and relaxed it. r²SCAN at 500 eV (PAW, Γ point, dipole correction) then relaxed it for up to 12 steps, towards 0.12 eV/Å. Atoms tagged 0 stayed where the potentials put them, and those tagged 2 moved as one body. The undoped stacks' and crystalline oxides' values were calculated beforehand in the DFT code, with the same PAW files. A threshold shift is the vacuum step of a blank, which is the same stack with a layer of HfO₂, less this stack's.", "check_against_measurements": "This method missed its check: for six elements, differences between mean shifts were 0.32 V off, where 0.25 was allowed and predicting no change gives 0.44. That supports a large change's direction, and not its size. The other quantities are unchecked. Measured with Al alone, in other stacks: +40 mV for each 10¹⁴/cm² (Suarez-Segovia et al., IEEE Electron Device Letters), and +0.12 V for 0.56 nm of its oxide (Zheng et al., IEEE Transactions on Electron Devices, 2022). No measured shift was compared for Ge.", "limits": "There is no silicon channel, gate metal or fixed charge, and the layer was put at the interface by hand. The potentials have no explicit long-range electrostatics. PET-MAD's energies favour large dipoles more than r²SCAN's do, so it probably exaggerates differences between layers. The slab's free faces can set its gap. The melt's height is fixed by an assumed volume for each oxide, which the added thickness mostly repeats.", "note": "This is one small glass. Its step scatters from glass to glass by 0.6 to 1.2 V, depending on the layer, so only the mean of many is a prediction. A state's shares are as the DFT code divides it among the atoms, and another division would give other shares.", "zero_of_the_shifts": "The blank only adds HfO₂ to HfO₂, which should shift nothing, yet its vacuum step lies 0.26 ± 0.05 V from that of the stack with no layer, for an unknown cause. So the zero of these shifts is unsure by about that much, and those from the blank were mostly more negative than the measured ones.", "threshold_shift_of_all_cells_V": {"mean": 0.237, "standard_error": 0.084, "cells": 124, "mean_from_the_stack_with_no_layer": 0.502}, "r2SCAN": {"vacuum_step_hafnia_less_silica_eV": -0.891, "slab_gap_eV": 3.606, "highest_filled_state_shares": {"Si": 0.0, "O": 0.95, "Hf": 0.05, "Al": 0.0, "Ge": 0.0}, "lowest_empty_state_shares": {"Si": 0.01, "O": 0.55, "Hf": 0.16, "Al": 0.01, "Ge": 0.26}, "threshold_shift_V": -0.617, "largest_force_left_eV_per_angstrom": 0.083, "dopants": {"Al": {"effective_coordination_number": 4.14, "oxygen_bond_angstrom": 1.781, "share_of_its_oxygens_on_Si": 0.27, "share_of_its_oxygens_on_Hf": 0.67}, "Ge": {"effective_coordination_number": 3.88, "oxygen_bond_angstrom": 1.763, "share_of_its_oxygens_on_Si": 0.19, "share_of_its_oxygens_on_Hf": 0.81}}, "Si_O_Si_bridges": 44, "oxygens_on_one_Si": 8, "O_O_bonds": 0}, "structure_from_the_learned_potentials": {"cell_angstrom": [10.5, 10.5, 29.0], "elements": "Si O O O O O O Si O Si O O Si O Si Si O O O O O O O Si O Si Si Si O Si O O Si O Si O O O Si Si O O O O O O Si Si O O O O O O Si Si O O O O O Si Si O O O O Si O Si O Si O Hf Hf O Hf Hf Hf O O Hf Hf O O Hf Hf O Hf O O O O O O O Hf O Hf Hf O O O Hf O O O O O O Hf O O Hf O O O Hf O O O Hf O O O Hf O Hf O O O O O O O Hf Hf O Hf Hf O O O O O O O O Al Al Ge Ge Al O O O Al O Ge O O Ge O O O O", "tags": "0001010101010001011001101010100111000001011010011110001100101100101111101222212122212212112121222111122122112211111112222221122111212121122121111111111111111111111111", "positions_angstrom": [[4.192, 7.309, 6.427], [10.113, 2.678, 7.103], [5.676, 0.878, 5.305], [4.088, 4.541, 12.168], [7.445, 2.252, 6.81], [4.681, 6.97, 12.618], [2.158, 2.069, 6.581], [5.606, 9.616, 11.342], [2.629, 6.923, 6.199], [1.051, 2.109, 13.854], [1.363, 6.406, 8.528], [2.628, 6.412, 10.932], [7.486, 5.762, 8.761], [6.693, 7.176, 8.648], [5.198, 10.013, 6.124], [8.032, 0.35, 9.933], [8.448, 8.192, 6.56], [6.326, 3.381, 11.315], [7.794, 5.252, 10.222], [10.499, 6.681, 6.16], [5.989, 3.708, 5.437], [3.688, 2.528, 10.735], [0.49, 7.678, 10.73], [3.377, 1.341, 7.377], [9.984, 9.199, 12.661], [1.363, 6.176, 6.9], [9.266, 0.102, 12.82], [5.959, 2.256, 6.187], [4.45, 10.173, 12.358], [1.162, 3.162, 7.263], [6.44, 9.789, 7.145], [9.064, 3.566, 11.734], [1.204, 6.329, 10.153], [8.837, 0.499, 11.323], [8.837, 1.728, 7.408], [5.156, 6.067, 6.068], [8.263, 9.516, 8.963], [6.666, 4.734, 7.807], [5.213, 7.354, 9.265], [0.219, 3.59, 11.529], [4.788, 8.552, 5.521], [4.952, 2.302, 13.204], [4.995, 6.008, 10.149], [4.737, 2.256, 7.287], [6.47, 0.251, 10.51], [1.644, 3.34, 8.819], [6.424, 5.077, 6.213], [3.065, 10.11, 13.312], [6.459, 1.341, 15.68], [0.854, 2.644, 15.397], [0.944, 3.505, 12.994], [8.926, 6.031, 8.078], [8.643, 1.626, 9.015], [3.774, 10.405, 6.793], [4.766, 3.106, 11.839], [7.629, 4.33, 11.514], [4.245, 7.67, 8.024], [7.83, 5.786, 5.712], [4.974, 8.63, 10.226], [1.404, 4.589, 6.576], [0.669, 7.032, 13.272], [0.738, 8.259, 12.245], [8.938, 6.659, 6.567], [8.978, 0.225, 6.795], [2.067, 9.175, 12.412], [2.813, 1.052, 8.874], [0.503, 4.959, 10.704], [2.308, 2.27, 9.879], [0.972, 2.255, 10.852], [4.05, 5.977, 11.487], [6.739, 8.672, 12.14], [8.029, 9.513, 7.353], [6.696, 0.567, 18.519], [9.594, 1.419, 23.268], [4.346, 9.252, 22.167], [0.848, 7.813, 23.692], [6.095, 1.417, 23.269], [0.859, 4.855, 16.45], [9.594, 6.668, 23.267], [4.309, 9.407, 20.013], [2.596, 8.136, 21.875], [7.844, 9.255, 22.171], [2.596, 6.665, 23.264], [0.96, 5.784, 18.278], [0.842, 5.373, 23.634], [0.845, 4.002, 22.166], [9.619, 10.343, 19.612], [7.84, 5.375, 23.641], [2.434, 3.004, 19.498], [0.79, 4.014, 20.135], [7.846, 2.567, 23.694], [4.526, 10.011, 17.458], [6.096, 2.888, 21.879], [9.791, 9.554, 17.693], [7.847, 7.817, 23.695], [4.345, 7.814, 23.693], [7.844, 4.005, 22.169], [7.177, 5.787, 16.859], [5.273, 1.401, 17.451], [5.791, 4.973, 19.265], [9.196, 1.684, 18.864], [2.596, 2.885, 21.874], [4.343, 2.564, 23.693], [0.54, 1.631, 17.212], [7.84, 0.126, 23.643], [9.583, 0.166, 21.684], [6.487, 3.196, 18.114], [6.973, 8.694, 17.223], [0.848, 2.564, 23.692], [2.591, 0.161, 21.682], [2.696, 10.269, 18.98], [7.954, 9.333, 20.052], [5.927, 7.049, 18.912], [0.621, 7.811, 18.008], [9.411, 4.087, 17.767], [3.348, 9.483, 14.764], [7.557, 3.225, 14.435], [0.846, 9.252, 22.166], [9.594, 8.14, 21.879], [6.091, 0.165, 21.683], [0.842, 0.123, 23.636], [4.345, 4.003, 22.166], [2.592, 5.411, 21.682], [7.9, 4.296, 19.889], [9.315, 8.357, 15.212], [6.096, 6.665, 23.268], [6.089, 5.414, 21.681], [6.116, 9.306, 19.171], [9.183, 1.144, 16.201], [3.792, 1.59, 18.886], [4.346, 0.122, 23.639], [0.864, 9.27, 19.828], [6.096, 8.138, 21.88], [4.241, 4.042, 20.04], [9.583, 5.415, 21.682], [7.605, 5.232, 14.97], [9.847, 5.318, 19.518], [9.595, 2.89, 21.879], [2.596, 1.416, 23.266], [8.42, 9.663, 16.176], [4.345, 5.372, 23.638], [2.509, 8.504, 17.816], [9.546, 7.17, 19.127], [4.64, 7.445, 16.222], [1.678, 3.321, 17.673], [5.519, 4.597, 14.945], [4.604, 5.1, 17.677], [2.614, 5.004, 15.597], [10.336, 7.039, 14.758], [5.662, 2.734, 14.715], [6.082, 7.132, 17.09], [8.18, 3.056, 18.544], [8.093, 1.648, 14.92], [0.852, 6.987, 16.17], [10.169, 1.305, 13.462], [4.359, 2.734, 16.077], [3.61, 8.88, 16.386], [8.112, 0.102, 14.009], [6.383, 7.16, 12.945], [6.959, 7.13, 14.558], [7.316, 5.493, 12.711], [4.173, 4.523, 16.105], [9.641, 5.4, 15.128], [1.883, 0.329, 17.063], [1.214, 1.309, 19.338], [2.293, 1.087, 13.536]]}, "structure_after_r2SCAN": {"cell_angstrom": [10.5, 10.5, 29.0], "elements": "Si O O O O O O Si O Si O O Si O Si Si O O O O O O O Si O Si Si Si O Si O O Si O Si O O O Si Si O O O O O O Si Si O O O O O O Si Si O O O O O Si Si O O O O Si O Si O Si O Hf Hf O Hf Hf Hf O O Hf Hf O O Hf Hf O Hf O O O O O O O Hf O Hf Hf O O O Hf O O O O O O Hf O O Hf O O O Hf O O O Hf O O O Hf O Hf O O O O O O O Hf Hf O Hf Hf O O O O O O O O Al Al Ge Ge Al O O O Al O Ge O O Ge O O O O", "tags": "0001010101010001011001101010100111000001011010011110001100101100101111101222212122212212112121222111122122112211111112222221122111212121122121111111111111111111111111", "positions_angstrom": [[4.192, 7.309, 6.427], [10.113, 2.678, 7.103], [5.676, 0.878, 5.305], [4.191, 4.493, 12.168], [7.445, 2.252, 6.81], [4.703, 6.932, 12.602], [2.158, 2.069, 6.581], [5.692, 9.558, 11.339], [2.629, 6.923, 6.199], [1.127, 2.012, 13.745], [1.363, 6.406, 8.528], [2.639, 6.283, 10.924], [7.486, 5.762, 8.761], [6.693, 7.176, 8.648], [5.198, 10.013, 6.124], [8.072, 0.339, 9.926], [8.448, 8.192, 6.56], [6.355, 3.316, 11.201], [7.825, 5.23, 10.201], [10.499, 6.681, 6.16], [5.989, 3.708, 5.437], [3.681, 2.534, 10.708], [0.536, 7.625, 10.676], [3.377, 1.341, 7.377], [10.11, 9.107, 12.601], [1.363, 6.176, 6.9], [9.372, -0.009, 12.737], [5.959, 2.256, 6.187], [4.552, 10.125, 12.343], [1.162, 3.162, 7.263], [6.44, 9.789, 7.145], [9.074, 3.486, 11.682], [1.22, 6.26, 10.138], [8.959, 0.426, 11.256], [8.837, 1.728, 7.408], [5.156, 6.067, 6.068], [8.263, 9.516, 8.963], [6.666, 4.734, 7.807], [5.213, 7.354, 9.265], [0.22, 3.525, 11.481], [4.788, 8.552, 5.521], [5.035, 2.2, 13.102], [5.009, 6.003, 10.138], [4.737, 2.256, 7.287], [6.542, 0.231, 10.557], [1.644, 3.34, 8.819], [6.424, 5.077, 6.213], [3.148, 10.023, 13.226], [6.552, 1.144, 15.521], [0.936, 2.512, 15.29], [0.99, 3.428, 12.921], [8.926, 6.031, 8.078], [8.643, 1.626, 9.015], [3.774, 10.405, 6.793], [4.816, 3.053, 11.782], [7.648, 4.259, 11.45], [4.245, 7.67, 8.024], [7.83, 5.786, 5.712], [5.004, 8.639, 10.205], [1.404, 4.589, 6.576], [0.863, 6.952, 13.184], [0.862, 8.189, 12.173], [8.938, 6.659, 6.567], [8.978, 0.225, 6.795], [2.179, 9.125, 12.264], [2.813, 1.052, 8.874], [0.481, 4.904, 10.668], [2.308, 2.258, 9.864], [0.958, 2.187, 10.801], [4.079, 5.921, 11.484], [6.798, 8.555, 12.097], [8.029, 9.513, 7.353], [6.831, 0.349, 18.343], [9.77, 1.076, 23.061], [4.522, 8.909, 21.96], [1.023, 7.47, 23.484], [6.27, 1.074, 23.062], [0.97, 4.612, 16.278], [9.77, 6.325, 23.06], [4.456, 9.116, 19.823], [2.772, 7.792, 21.668], [8.019, 8.912, 21.963], [2.771, 6.322, 23.057], [1.121, 5.513, 18.119], [1.017, 5.029, 23.427], [1.021, 3.658, 21.958], [9.799, 10.098, 19.429], [8.015, 5.032, 23.433], [2.62, 2.762, 19.313], [0.944, 3.708, 19.937], [8.022, 2.224, 23.487], [4.654, 9.778, 17.278], [6.271, 2.544, 21.672], [9.943, 9.283, 17.529], [8.022, 7.473, 23.488], [4.52, 7.47, 23.486], [8.019, 3.662, 21.961], [7.31, 5.583, 16.754], [5.385, 1.159, 17.283], [5.962, 4.741, 19.069], [9.353, 1.437, 18.692], [2.771, 2.542, 21.666], [4.518, 2.221, 23.486], [0.688, 1.42, 17.095], [8.016, -0.217, 23.436], [9.759, -0.177, 21.476], [6.635, 2.969, 17.87], [7.097, 8.481, 17.063], [1.023, 2.22, 23.485], [2.766, -0.182, 21.475], [2.844, 10.004, 18.827], [8.137, 9.072, 19.852], [6.058, 6.84, 18.751], [0.768, 7.532, 17.883], [9.571, 3.811, 17.536], [3.408, 9.336, 14.647], [7.67, 3.048, 14.344], [1.021, 8.908, 21.959], [9.769, 7.797, 21.672], [6.266, -0.178, 21.476], [1.017, -0.22, 23.428], [4.52, 3.66, 21.959], [2.767, 5.068, 21.474], [8.065, 3.984, 19.678], [9.402, 8.141, 15.041], [6.271, 6.322, 23.06], [6.265, 5.071, 21.474], [6.286, 9.081, 19.027], [9.302, 0.942, 16.08], [3.936, 1.313, 18.741], [4.521, -0.221, 23.431], [1.028, 8.984, 19.661], [6.272, 7.795, 21.672], [4.451, 3.742, 19.832], [9.758, 5.072, 21.475], [7.714, 5.056, 14.856], [10.0, 5.016, 19.333], [9.77, 2.546, 21.672], [2.771, 1.073, 23.059], [8.561, 9.445, 16.044], [4.52, 5.028, 23.43], [2.635, 8.269, 17.639], [9.692, 6.869, 18.984], [4.745, 7.232, 16.06], [1.869, 3.086, 17.503], [5.634, 4.426, 14.834], [4.721, 4.919, 17.531], [2.722, 4.809, 15.427], [10.452, 6.845, 14.618], [5.782, 2.572, 14.614], [6.189, 6.927, 16.93], [8.322, 2.785, 18.302], [8.197, 1.465, 14.822], [0.933, 6.757, 16.037], [10.247, 1.208, 13.379], [4.472, 2.549, 15.958], [3.715, 8.662, 16.227], [8.212, -0.064, 13.896], [6.412, 7.061, 12.93], [7.027, 6.983, 14.526], [7.332, 5.391, 12.658], [4.272, 4.337, 15.97], [9.746, 5.209, 14.931], [2.014, 0.115, 16.901], [1.357, 1.051, 19.175], [2.375, 1.002, 13.44]]}, "run_times": ["melt and quench of 2 cells with the learned potential PET-MAD, 64 runs (166 atoms): 2,075 to 5,449 s each on 4 vCPUs (AMD EPYC, Intel Xeon).", "r²SCAN relaxation, 128 runs (166 atoms): 101 to 726 s each on 16 vCPUs (AMD EPYC, Intel Xeon).", "HSE06 single point, 4 runs (166 atoms): 355 to 490 s each on 16 vCPUs (AMD EPYC)."]}